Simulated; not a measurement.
{"material": "amorphous Si₀.₇Zr₀.₃O₁.₄₅N₀.₃₆ on InP", "family": "amorphous insulators on silicon, germanium and other cubic channels", "design": {"channel": "InP", "host": "Si", "guest": "Zr", "share": 0.3, "nitrogen": 0.2}, "what": "one periodic stack of amorphous Si₀.₇Zr₀.₃O₁.₄₅N₀.₃₆ and InP(001), with two interfaces", "formula": "In48Zr17N22O91P40Si39", "method": "A stack is periodic, with two abrupt interfaces on InP(001), and has no native oxide, interlayer, hydrogen or fixed charge. Both of the channel's faces end in In. The insulator has just enough extra anions to take the electrons of the faces' cut bonds. The insulator was melted and quenched between the faces by the learned potential PET-MAD, with every mass set to 25 u, under restraints that keep the channel whole, its back bonds free of anions, the anions apart and the film unpolarised. Then r²SCAN relaxed it for up to about eight steps at one k-point, with the channel's inner planes held, and lined up the two sides by the potentials at their atoms. The insulator's edges are medians over 6 cells of the glass alone, which PET-MAD quenched and r²SCAN relaxed. They are from PBE0 with 1/ε∞ of exact exchange, in one snapshot of PET-MAD's zero-point and 300 K vibrations. The channel's edges are HSE06's at r²SCAN's lattice, with the valence edge raised as spin–orbit coupling raises r²SCAN's. The code is our DFT code, but for the channel's lattice and spin–orbit shift and the glass's ε∞, which are VASP's.", "check_against_measurements": {"summary": "This method failed its check, against internal photoemission from one group on 12 channels and photoemission from seven groups on silicon. Between channels, a change in the insulator's conduction edge over the channel's valence edge was 0.68 eV off (root mean square), where 0.5 was allowed and predicting no change gives 0.70. A change of insulator was 0.69 eV off for electrons, against 0.64, and 0.87 for holes, against 0.92. Without silica, both were about twice as far off as predicting no change. Against internal photoemission, the conduction edges of insulators other than silica lay 0.5 eV too low on silicon, on average, and 0.5 eV too high on germanium. Barriers for holes were 0.7 eV too high on average, and Al₂O₃'s and HfO₂'s on silicon 0.9 to 2.3 eV too high. Nine of the alloy channels weren't compared, SiGe among them. The channel's gap, which the barrier for electrons subtracts, is unchecked, as are the density, the permittivity and the bonds.", "properties": {}}, "caveats": ["The potential feels no long-range field, and it sets where the ions near the interface end up, and so the interface's dipole. Melting eight pairs again in r²SCAN moved their mean barriers by up to 0.7 eV, and the standard errors leave that out.", "A stack has a gap if r²SCAN gives it over 0.3 eV at its one k-point. The others are averaged in, and the mean is unsound if they are the majority.", "By our own rule, a cell is partly crystallised if its cations' strongest Bragg peak is over half a perfect crystal's. Glassy ones have 0.15 to 0.4 of it, and some lie between.", "The hybrid's gaps of these glasses can miss those of real films by about 2 eV either way. Silica's is 9.9 eV against a measured 8.9 (Afanas'ev and Stesmans, 2000)."], "this_stack": {"electron_barrier_ev": 3.469, "hole_barrier_ev": 1.692, "r2scan_gap_at_one_k_point_ev": 0.537}, "mean_of_all_stacks": {"electron_barrier_ev": 3.283, "hole_barrier_ev": 1.877, "percent_with_a_gap": 70.0}, "partly_crystallised": false, "strongest_bragg_peak_of_the_cations": 0.189, "mean_atom_of_the_channel_faces": {"bonds_to_insulator_anions": 1.875, "bonds_to_insulator_cations": 0.062, "bonds_along_the_face": 0.0, "share_with_under_four_bonds": 0.25}, "largest_force_left_ev_angstrom": 0.063, "quench_ps": 13.8, "structure_from_learned_potential": {"lattice_angstrom": [[11.81, 0.0, 0.0], [0.0, 11.81, 0.0], [0.0, 0.0, 33.962]], "sites_fractional": [["In", 0.0193, 0.0018, 0.4457], ["In", 0.2905, 0.2747, 0.4448], ["In", 0.0005, 0.4812, 0.4434], ["In", 0.2721, 0.7654, 0.4248], ["In", 0.5339, 0.9688, 0.4391], ["In", 0.7525, 0.2556, 0.4243], ["In", 0.5038, 0.5025, 0.434], ["In", 0.7252, 0.7477, 0.43], ["P", 0.1323, 0.3715, 0.3961], ["P", 0.3835, 0.1228, 0.3978], ["P", 0.1222, 0.8822, 0.3925], ["P", 0.3765, 0.6168, 0.3867], ["P", 0.6205, 0.3806, 0.3871], ["P", 0.8907, 0.1149, 0.3963], ["P", 0.629, 0.878, 0.3813], ["P", 0.8781, 0.6243, 0.3983], ["In", 0.0094, 0.2531, 0.3498], ["In", 0.2569, 0.0122, 0.3498], ["In", 0.9967, 0.7487, 0.3495], ["In", 0.2434, 0.4934, 0.3475], ["In", 0.4915, 0.245, 0.3486], ["In", 0.7606, 0.0071, 0.3459], ["In", 0.4962, 0.7469, 0.3448], ["In", 0.7552, 0.5059, 0.3482], ["P", 0.125, 0.125, 0.3043], ["P", 0.375, 0.375, 0.3043], ["P", 0.125, 0.625, 0.3043], ["P", 0.375, 0.875, 0.3043], ["P", 0.625, 0.125, 0.3043], ["P", 0.875, 0.375, 0.3043], ["P", 0.625, 0.625, 0.3043], ["P", 0.875, 0.875, 0.3043], ["In", 0.0, 0.0, 0.2608], ["In", 0.25, 0.25, 0.2608], ["In", 0.0, 0.5, 0.2608], ["In", 0.25, 0.75, 0.2608], ["In", 0.5, 0.0, 0.2608], ["In", 0.75, 0.25, 0.2608], ["In", 0.5, 0.5, 0.2608], ["In", 0.75, 0.75, 0.2608], ["P", 0.125, 0.375, 0.2173], ["P", 0.375, 0.125, 0.2173], ["P", 0.125, 0.875, 0.2173], ["P", 0.375, 0.625, 0.2173], ["P", 0.625, 0.375, 0.2173], ["P", 0.875, 0.125, 0.2173], ["P", 0.625, 0.875, 0.2173], ["P", 0.875, 0.625, 0.2173], ["In", 0.0, 0.25, 0.1739], ["In", 0.25, 0.0, 0.1739], ["In", 0.0, 0.75, 0.1739], ["In", 0.25, 0.5, 0.1739], ["In", 0.5, 0.25, 0.1739], ["In", 0.75, 0.0, 0.1739], ["In", 0.5, 0.75, 0.1739], ["In", 0.75, 0.5, 0.1739], ["P", 0.125, 0.125, 0.1304], ["P", 0.375, 0.375, 0.1304], ["P", 0.125, 0.625, 0.1304], ["P", 0.375, 0.875, 0.1304], ["P", 0.625, 0.125, 0.1304], ["P", 0.875, 0.375, 0.1304], ["P", 0.625, 0.625, 0.1304], ["P", 0.875, 0.875, 0.1304], ["In", 0.006, 0.9938, 0.0902], ["In", 0.2547, 0.2488, 0.0838], ["In", 0.0072, 0.4947, 0.0876], ["In", 0.2537, 0.747, 0.088], ["In", 0.4905, 0.0117, 0.0865], ["In", 0.7442, 0.2576, 0.0882], ["In", 0.5142, 0.4916, 0.0868], ["In", 0.7574, 0.7414, 0.0874], ["P", 0.1312, 0.3803, 0.0399], ["P", 0.3886, 0.1387, 0.0355], ["P", 0.1329, 0.8828, 0.0465], ["P", 0.3901, 0.6226, 0.0479], ["P", 0.6425, 0.3811, 0.0386], ["P", 0.8898, 0.1372, 0.052], ["P", 0.6219, 0.8732, 0.0461], ["P", 0.8827, 0.6167, 0.0433], ["In", 0.0075, 0.2431, 0.9999], ["In", 0.2439, 0.0141, 0.9978], ["In", 0.0398, 0.7215, 0.0102], ["In", 0.2816, 0.4937, 0.0004], ["In", 0.508, 0.2911, 0.9876], ["In", 0.7524, 0.0154, 0.0202], ["In", 0.4628, 0.7874, 0.0077], ["In", 0.7985, 0.4725, 0.9915], ["N", 0.0864, 0.3605, 0.5622], ["Si", 0.1905, 0.9706, 0.5327], ["Si", 0.3551, 0.4142, 0.7532], ["N", 0.0772, 0.9594, 0.5017], ["N", 0.0607, 0.6558, 0.7509], ["Zr", 0.777, 0.2078, 0.9261], ["Si", 0.0162, 0.0084, 0.5946], ["Si", 0.7433, 0.6928, 0.93], ["N", 0.3977, 0.412, 0.9639], ["O", 0.0686, 0.2093, 0.8175], ["O", 0.23, 0.0255, 0.8259], ["Zr", 0.3868, 0.8326, 0.8278], ["O", 0.9592, 0.1636, 0.9128], ["Zr", 0.1715, 0.6395, 0.5211], ["Zr", 0.9719, 0.7945, 0.7278], ["N", 0.8366, 0.4631, 0.8092], ["Si", 0.3755, 0.0852, 0.7038], ["O", 0.8138, 0.2776, 0.8662], ["Si", 0.7889, 0.3524, 0.4963], ["O", 0.5145, 0.2073, 0.6235], ["O", 0.9685, 0.5077, 0.6486], ["Si", 0.946, 0.3888, 0.5609], ["Zr", 0.2404, 0.1585, 0.7876], ["N", 0.2746, 0.4945, 0.5379], ["Si", 0.7363, 0.6524, 0.7357], ["O", 0.146, 0.355, 0.6443], ["O", 0.0957, 0.6039, 0.9168], ["O", 0.9165, 0.0197, 0.8248], ["Si", 0.412, 0.1994, 0.8663], ["O", 0.4731, 0.7025, 0.8484], ["Zr", 0.1403, 0.2243, 0.6], ["Si", 0.9796, 0.8664, 0.5228], ["Si", 0.5679, 0.067, 0.8171], ["Si", 0.4356, 0.0355, 0.5191], ["O", 0.3086, 0.8836, 0.876], ["Si", 0.0948, 0.1336, 0.9252], ["O", 0.7186, 0.6105, 0.9661], ["O", 0.3057, 0.7504, 0.6969], ["O", 0.2084, 0.8342, 0.6344], ["Si", 0.8262, 0.6354, 0.6717], ["N", 0.5117, 0.5934, 0.4859], ["O", 0.0281, 0.8157, 0.8763], ["Si", 0.2458, 0.7576, 0.9583], ["O", 0.8152, 0.75, 0.7531], ["N", 0.1025, 0.1437, 0.7397], ["O", 0.8796, 0.1568, 0.7131], ["O", 0.8506, 0.236, 0.7921], ["O", 0.0565, 0.4829, 0.8029], ["O", 0.2337, 0.8427, 0.551], ["N", 0.0923, 0.5075, 0.4942], ["O", 0.4751, 0.3566, 0.7606], ["Si", 0.8528, 0.4295, 0.6393], ["N", 0.6232, 0.7274, 0.604], ["Zr", 0.4542, 0.7489, 0.4974], ["Si", 0.1664, 0.4039, 0.5215], ["Zr", 0.3402, 0.6023, 0.6732], ["O", 0.4251, 0.6988, 0.5591], ["Si", 0.2528, 0.0083, 0.8725], ["Si", 0.6914, 0.4998, 0.8053], ["O", 0.4844, 0.9597, 0.8119], ["O", 0.1967, 0.6579, 0.9894], ["Si", 0.7858, 0.321, 0.8205], ["O", 0.3161, 0.5149, 0.7828], ["O", 0.0867, 0.4346, 0.7078], ["O", 0.7822, 0.0143, 0.8908], ["Zr", 0.4392, 0.4581, 0.5234], ["O", 0.0297, 0.7405, 0.5229], ["O", 0.2769, 0.7063, 0.4832], ["Si", 0.0606, 0.8924, 0.9138], ["O", 0.889, 0.3149, 0.5259], ["O", 0.2066, 0.6362, 0.8511], ["Zr", 0.986, 0.509, 0.7483], ["Si", 0.629, 0.6416, 0.6458], ["O", 0.3056, 0.2182, 0.5917], ["O", 0.949, 0.6539, 0.8324], ["O", 0.6496, 0.5681, 0.8431], ["Si", 0.5829, 0.1183, 0.6516], ["O", 0.6936, 0.0106, 0.8218], ["N", 0.8713, 0.6624, 0.9061], ["O", 0.1449, 0.243, 0.9007], ["O", 0.4733, 0.3202, 0.5551], ["O", 0.3538, 0.4777, 0.71], ["O", 0.3206, 0.2005, 0.6859], ["N", 0.4879, 0.5983, 0.6393], ["O", 0.2004, 0.2919, 0.496], ["Zr", 0.0101, 0.049, 0.691], ["Si", 0.7344, 0.842, 0.5128], ["O", 0.3382, 0.1039, 0.8903], ["Zr", 0.1738, 0.261, 0.7009], ["O", 0.8755, 0.3526, 0.6014], ["O", 0.2756, 0.4735, 0.8997], ["O", 0.3113, 0.974, 0.6854], ["Si", 0.2596, 0.899, 0.5964], ["O", 0.3503, 0.0868, 0.7506], ["Si", 0.5106, 0.6402, 0.5895], ["O", 0.905, 0.5215, 0.5588], ["N", 0.7635, 0.553, 0.6345], ["O", 0.8534, 0.2963, 0.9691], ["N", 0.1659, 0.0118, 0.5828], ["Si", 0.5556, 0.6205, 0.8729], ["O", 0.609, 0.0031, 0.6274], ["O", 0.7042, 0.1692, 0.6643], ["Si", 0.0983, 0.4736, 0.66], ["O", 0.7489, 0.8299, 0.9433], ["O", 0.2835, 0.77, 0.7881], ["O", 0.4736, 0.9056, 0.5291], ["O", 0.5346, 0.1387, 0.857], ["O", 0.6924, 0.9171, 0.549], ["O", 0.3447, 0.2332, 0.8269], ["O", 0.9187, 0.7336, 0.6746], ["O", 0.8362, 0.3476, 0.6761], ["Si", 0.7701, 0.2399, 0.6987], ["O", 0.5071, 0.0855, 0.6903], ["O", 0.6313, 0.6968, 0.9025], ["N", 0.6391, 0.8318, 0.4749], ["N", 0.116, 0.1234, 0.9738], ["O", 0.1229, 0.8187, 0.9485], ["Si", 0.8108, 0.9462, 0.9316], ["N", 0.9749, 0.454, 0.8778], ["O", 0.8636, 0.8825, 0.4957], ["O", 0.9443, 0.9249, 0.9366], ["O", 0.7109, 0.2481, 0.4823], ["O", 0.6649, 0.5782, 0.7665], ["O", 0.7614, 0.7124, 0.5276], ["O", 0.1043, 0.155, 0.6584], ["Zr", 0.9582, 0.1163, 0.7763], ["Si", 0.805, 0.9697, 0.8443], ["Zr", 0.7444, 0.5739, 0.5568], ["O", 0.2963, 0.0374, 0.5135], ["O", 0.9475, 0.504, 0.9602], ["O", 0.474, 0.0981, 0.5595], ["O", 0.8527, 0.3883, 0.4539], ["Si", 0.9687, 0.5496, 0.9166], ["Si", 0.2364, 0.8609, 0.6811], ["O", 0.4102, 0.8467, 0.449], ["Zr", 0.5599, 0.9009, 0.5866], ["O", 0.8406, 0.5626, 0.716], ["N", 0.3316, 0.859, 0.9771], ["Si", 0.5946, 0.2874, 0.767], ["O", 0.567, 0.5325, 0.5666], ["N", 0.6509, 0.36, 0.8082], ["O", 0.7206, 0.458, 0.515], ["O", 0.2554, 0.3179, 0.7543], ["O", 0.2966, 0.6847, 0.922], ["O", 0.4135, 0.3828, 0.4675], ["Si", 0.9137, 0.7435, 0.8663], ["O", 0.9555, 0.9133, 0.5668], ["N", 0.6893, 0.6832, 0.6891], ["O", 0.9952, 0.14, 0.5851], ["O", 0.4324, 0.3078, 0.8942], ["O", 0.9801, 0.9764, 0.6392], ["Zr", 0.2002, 0.629, 0.7934], ["O", 0.7727, 0.0484, 0.9611], ["O", 0.6307, 0.2412, 0.9462], ["O", 0.9468, 0.959, 0.7425], ["O", 0.3917, 0.9139, 0.6037], ["Zr", 0.0126, 0.2764, 0.8673], ["Si", 0.4406, 0.216, 0.5832], ["Si", 0.4006, 0.4284, 0.9139], ["N", 0.1343, 0.0097, 0.902], ["N", 0.6849, 0.2952, 0.7309], ["Si", 0.9525, 0.5153, 0.8339], ["O", 0.8171, 0.8323, 0.852], ["O", 0.1127, 0.8819, 0.7018], ["O", 0.5694, 0.157, 0.7817], ["Si", 0.2187, 0.5971, 0.8958], ["O", 0.4938, 0.0855, 0.4806], ["O", 0.4921, 0.5212, 0.8971], ["O", 0.1869, 0.5725, 0.6514]]}, "structure_after_r2scan": {"lattice_angstrom": [[11.81, 0.0, 0.0], [0.0, 11.81, 0.0], [0.0, 0.0, 33.962]], "sites_fractional": [["In", 0.0171, 0.9901, 0.446], ["In", 0.2787, 0.2629, 0.4433], ["In", 0.9894, 0.4741, 0.4453], ["In", 0.2645, 0.7525, 0.424], ["In", 0.5326, 0.9488, 0.4423], ["In", 0.7498, 0.2495, 0.4215], ["In", 0.4976, 0.4885, 0.4343], ["In", 0.7273, 0.7391, 0.4315], ["P", 0.1268, 0.3701, 0.3962], ["P", 0.3821, 0.1152, 0.3985], ["P", 0.1212, 0.8778, 0.392], ["P", 0.3758, 0.609, 0.3858], ["P", 0.6174, 0.3759, 0.3856], ["P", 0.8913, 0.1102, 0.3958], ["P", 0.6319, 0.8727, 0.3828], ["P", 0.8775, 0.6185, 0.3984], ["In", 0.0077, 0.2512, 0.3499], ["In", 0.2561, 0.0095, 0.35], ["In", 0.9942, 0.7461, 0.3496], ["In", 0.2397, 0.4893, 0.3474], ["In", 0.4863, 0.2397, 0.3488], ["In", 0.7583, 0.0047, 0.3463], ["In", 0.495, 0.7452, 0.3459], ["In", 0.753, 0.5035, 0.3483], ["P", 0.125, 0.125, 0.3043], ["P", 0.375, 0.375, 0.3043], ["P", 0.125, 0.625, 0.3043], ["P", 0.375, 0.875, 0.3043], ["P", 0.625, 0.125, 0.3043], ["P", 0.875, 0.375, 0.3043], ["P", 0.625, 0.625, 0.3043], ["P", 0.875, 0.875, 0.3043], ["In", 0.0, 0.0, 0.2608], ["In", 0.25, 0.25, 0.2608], ["In", 0.0, 0.5, 0.2608], ["In", 0.25, 0.75, 0.2608], ["In", 0.5, 0.0, 0.2608], ["In", 0.75, 0.25, 0.2608], ["In", 0.5, 0.5, 0.2608], ["In", 0.75, 0.75, 0.2608], ["P", 0.125, 0.375, 0.2173], ["P", 0.375, 0.125, 0.2173], ["P", 0.125, 0.875, 0.2173], ["P", 0.375, 0.625, 0.2173], ["P", 0.625, 0.375, 0.2173], ["P", 0.875, 0.125, 0.2173], ["P", 0.625, 0.875, 0.2173], ["P", 0.875, 0.625, 0.2173], ["In", 0.0, 0.25, 0.1739], ["In", 0.25, 0.0, 0.1739], ["In", 0.0, 0.75, 0.1739], ["In", 0.25, 0.5, 0.1739], ["In", 0.5, 0.25, 0.1739], ["In", 0.75, 0.0, 0.1739], ["In", 0.5, 0.75, 0.1739], ["In", 0.75, 0.5, 0.1739], ["P", 0.125, 0.125, 0.1304], ["P", 0.375, 0.375, 0.1304], ["P", 0.125, 0.625, 0.1304], ["P", 0.375, 0.875, 0.1304], ["P", 0.625, 0.125, 0.1304], ["P", 0.875, 0.375, 0.1304], ["P", 0.625, 0.625, 0.1304], ["P", 0.875, 0.875, 0.1304], ["In", 0.0013, 0.9981, 0.0901], ["In", 0.2505, 0.25, 0.083], ["In", 0.0025, 0.4988, 0.0866], ["In", 0.2507, 0.7499, 0.0872], ["In", 0.4879, 0.0122, 0.0859], ["In", 0.7422, 0.2587, 0.0879], ["In", 0.51, 0.4957, 0.0861], ["In", 0.7534, 0.7441, 0.0867], ["P", 0.122, 0.3787, 0.0392], ["P", 0.3792, 0.1352, 0.0341], ["P", 0.1278, 0.8866, 0.0459], ["P", 0.3835, 0.6241, 0.0459], ["P", 0.6315, 0.3769, 0.0384], ["P", 0.8842, 0.1369, 0.0503], ["P", 0.6129, 0.8717, 0.0443], ["P", 0.874, 0.6174, 0.0416], ["In", 0.9951, 0.2458, 0.9968], ["In", 0.231, 0.015, 0.9938], ["In", 0.0302, 0.7279, 0.01], ["In", 0.2697, 0.4943, 0.9997], ["In", 0.4919, 0.2876, 0.9872], ["In", 0.7416, 0.0182, 0.0198], ["In", 0.4524, 0.7884, 0.0039], ["In", 0.7782, 0.4705, 0.9913], ["N", 0.0705, 0.3364, 0.5609], ["Si", 0.1767, 0.9432, 0.5333], ["Si", 0.3298, 0.3944, 0.7511], ["N", 0.0657, 0.9347, 0.5015], ["N", 0.0335, 0.6353, 0.749], ["Zr", 0.7578, 0.2036, 0.9257], ["Si", 0.002, 0.9794, 0.5935], ["Si", 0.7186, 0.6843, 0.928], ["N", 0.3823, 0.408, 0.9634], ["O", 0.0561, 0.181, 0.8148], ["O", 0.2225, 0.0004, 0.8262], ["Zr", 0.3517, 0.8297, 0.8279], ["O", 0.938, 0.1592, 0.9104], ["Zr", 0.1709, 0.6197, 0.5222], ["Zr", 0.9443, 0.7743, 0.7265], ["N", 0.807, 0.462, 0.8097], ["Si", 0.3517, 0.0573, 0.7033], ["O", 0.7869, 0.272, 0.8667], ["Si", 0.7734, 0.3373, 0.4954], ["O", 0.494, 0.1823, 0.6245], ["O", 0.9435, 0.4849, 0.6485], ["Si", 0.9303, 0.3672, 0.5601], ["Zr", 0.2188, 0.1374, 0.7874], ["N", 0.2645, 0.4668, 0.5369], ["Si", 0.7098, 0.6328, 0.7334], ["O", 0.1207, 0.3324, 0.6433], ["O", 0.0694, 0.5959, 0.916], ["O", 0.891, 0.0102, 0.8225], ["Si", 0.3877, 0.1897, 0.8661], ["O", 0.4414, 0.6999, 0.848], ["Zr", 0.1206, 0.1999, 0.5989], ["Si", 0.9691, 0.8379, 0.5211], ["Si", 0.5426, 0.0556, 0.8174], ["Si", 0.4212, 0.0089, 0.5203], ["O", 0.2872, 0.8721, 0.8803], ["Si", 0.0744, 0.1314, 0.9218], ["O", 0.695, 0.6056, 0.9652], ["O", 0.2775, 0.7212, 0.6986], ["O", 0.1913, 0.8023, 0.6343], ["Si", 0.8037, 0.6099, 0.6702], ["N", 0.5046, 0.5724, 0.4871], ["O", 0.0021, 0.8093, 0.877], ["Si", 0.2292, 0.7539, 0.9563], ["O", 0.7884, 0.7307, 0.7508], ["N", 0.0807, 0.122, 0.7378], ["O", 0.857, 0.14, 0.7147], ["O", 0.8512, 0.2419, 0.7964], ["O", 0.0284, 0.4647, 0.8019], ["O", 0.2171, 0.8133, 0.5511], ["N", 0.0854, 0.4895, 0.4949], ["O", 0.453, 0.3451, 0.7595], ["Si", 0.8301, 0.4047, 0.6377], ["N", 0.6008, 0.7012, 0.6014], ["Zr", 0.4445, 0.7261, 0.4963], ["Si", 0.153, 0.3805, 0.5209], ["Zr", 0.3144, 0.5772, 0.6718], ["O", 0.3992, 0.6668, 0.5563], ["Si", 0.233, 0.9963, 0.8741], ["Si", 0.6618, 0.4907, 0.8041], ["O", 0.4608, 0.9474, 0.8123], ["O", 0.1831, 0.657, 0.9889], ["Si", 0.763, 0.3178, 0.8208], ["O", 0.2873, 0.5003, 0.7779], ["O", 0.0646, 0.414, 0.7072], ["O", 0.7647, 0.0041, 0.8893], ["Zr", 0.4287, 0.4315, 0.5231], ["O", 0.0217, 0.7135, 0.5185], ["O", 0.2677, 0.6866, 0.4813], ["Si", 0.0365, 0.8869, 0.9141], ["O", 0.8735, 0.2962, 0.5243], ["O", 0.1827, 0.6184, 0.8499], ["Zr", 0.9603, 0.4876, 0.7472], ["Si", 0.6044, 0.6177, 0.6441], ["O", 0.2865, 0.1958, 0.5911], ["O", 0.9339, 0.6464, 0.8316], ["O", 0.6139, 0.5627, 0.84], ["Si", 0.5614, 0.0933, 0.6529], ["O", 0.6694, 0.001, 0.8212], ["N", 0.8453, 0.6502, 0.9039], ["O", 0.1203, 0.2358, 0.8941], ["O", 0.4575, 0.2909, 0.5545], ["O", 0.3246, 0.4457, 0.7059], ["O", 0.2969, 0.1708, 0.6841], ["N", 0.4627, 0.5773, 0.6379], ["O", 0.1852, 0.2697, 0.494], ["Zr", 0.9889, 0.0258, 0.6898], ["Si", 0.7233, 0.8191, 0.5145], ["O", 0.314, 0.0962, 0.8914], ["Zr", 0.1543, 0.2389, 0.6993], ["O", 0.862, 0.3268, 0.6007], ["O", 0.2486, 0.4626, 0.9017], ["O", 0.291, 0.9444, 0.6846], ["Si", 0.244, 0.8687, 0.5968], ["O", 0.3246, 0.0602, 0.7499], ["Si", 0.4858, 0.6148, 0.588], ["O", 0.8867, 0.499, 0.5589], ["N", 0.7402, 0.5276, 0.6327], ["O", 0.8341, 0.2861, 0.9696], ["N", 0.1528, 0.9829, 0.5834], ["Si", 0.5255, 0.6164, 0.8712], ["O", 0.5903, 0.9779, 0.629], ["O", 0.6822, 0.144, 0.666], ["Si", 0.074, 0.4507, 0.6595], ["O", 0.7267, 0.8216, 0.9407], ["O", 0.2514, 0.7593, 0.7879], ["O", 0.4623, 0.8795, 0.5297], ["O", 0.5097, 0.1274, 0.8573], ["O", 0.6811, 0.8955, 0.5503], ["O", 0.3209, 0.2175, 0.8261], ["O", 0.8947, 0.7096, 0.6733], ["O", 0.8108, 0.3239, 0.6744], ["Si", 0.746, 0.2204, 0.6994], ["O", 0.4843, 0.0587, 0.691], ["O", 0.6057, 0.6879, 0.9009], ["N", 0.6289, 0.8098, 0.4761], ["N", 0.104, 0.1275, 0.9701], ["O", 0.1038, 0.8146, 0.9482], ["Si", 0.7886, 0.939, 0.9308], ["N", 0.952, 0.4427, 0.876], ["O", 0.8507, 0.857, 0.4954], ["O", 0.9224, 0.92, 0.9385], ["O", 0.6986, 0.2342, 0.4784], ["O", 0.6335, 0.562, 0.7638], ["O", 0.7501, 0.6899, 0.5289], ["O", 0.0809, 0.1336, 0.6571], ["Zr", 0.934, 0.1036, 0.7735], ["Si", 0.7816, 0.9587, 0.8429], ["Zr", 0.7255, 0.5522, 0.5581], ["O", 0.2829, 0.0082, 0.5138], ["O", 0.9231, 0.4899, 0.9581], ["O", 0.4554, 0.0696, 0.5615], ["O", 0.8384, 0.3829, 0.454], ["Si", 0.9438, 0.5374, 0.9148], ["Si", 0.213, 0.833, 0.6813], ["O", 0.4055, 0.8276, 0.4479], ["Zr", 0.5466, 0.8777, 0.5872], ["O", 0.814, 0.5404, 0.7151], ["N", 0.3166, 0.8558, 0.9742], ["Si", 0.5717, 0.2743, 0.7669], ["O", 0.547, 0.5063, 0.5668], ["N", 0.6277, 0.349, 0.8076], ["O", 0.7007, 0.4363, 0.516], ["O", 0.2348, 0.2937, 0.7532], ["O", 0.2721, 0.6755, 0.9203], ["O", 0.405, 0.3659, 0.4658], ["Si", 0.8911, 0.7339, 0.8654], ["O", 0.9464, 0.8802, 0.566], ["N", 0.6659, 0.6607, 0.6865], ["O", 0.9814, 0.11, 0.5818], ["O", 0.4071, 0.3004, 0.8931], ["O", 0.9612, 0.9522, 0.6379], ["Zr", 0.1742, 0.6157, 0.7917], ["O", 0.7478, 0.0421, 0.9596], ["O", 0.6118, 0.2405, 0.9454], ["O", 0.9229, 0.9408, 0.741], ["O", 0.3767, 0.8795, 0.6036], ["Zr", 0.9857, 0.2631, 0.8611], ["Si", 0.4221, 0.1902, 0.5837], ["Si", 0.3768, 0.421, 0.9133], ["N", 0.1094, 0.0032, 0.9005], ["N", 0.6656, 0.2783, 0.7321], ["Si", 0.9281, 0.5077, 0.8328], ["O", 0.7946, 0.8212, 0.8497], ["O", 0.0888, 0.8603, 0.7003], ["O", 0.5418, 0.1453, 0.782], ["Si", 0.1927, 0.5861, 0.8953], ["O", 0.4807, 0.0627, 0.4827], ["O", 0.4631, 0.5156, 0.895], ["O", 0.1614, 0.55, 0.6496]]}, "definitions": "The barrier for holes is the channel's valence edge less the insulator's, and that for electrons is the insulator's conduction edge less the channel's. By our own rule, the glass's valence edge passes over one filled level for every 20 anions, which in oxides usually puts it 0.2 to 0.7 eV under the highest, and with nitrogen can put it further. Its conduction edge passes over up to as many empty levels that are spread over fewer than ten atoms.", "run_times": ["r²SCAN and HSE06 on the channel's crystal in our DFT code (8 atoms): 28 s on 16 vCPUs (AMD EPYC).", "melt, quench and vibrations of the glass with PET-MAD, 6 runs (113 atoms): 938 to 1,040 s each on 4 vCPUs (Intel Xeon).", "r²SCAN relaxation of the glass in our DFT code, 6 runs (113 atoms): 189 to 367 s each on 16 vCPUs (AMD EPYC).", "levels of the glass in our DFT code, once with HSE06 and twice with dielectric-dependent PBE0, 6 runs (113 atoms): 261 to 456 s each on 16 vCPUs (AMD EPYC, Intel Xeon).", "melt and quench of the insulator on the channel with PET-MAD, 10 runs (257 atoms): 576 to 1,178 s each on 16 vCPUs (AMD EPYC, Intel Xeon).", "r²SCAN relaxation of the stack in our DFT code, 10 runs (257 atoms): 259 to 619 s each on 16 vCPUs (AMD EPYC, Intel Xeon)."]}